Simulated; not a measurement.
{"formula": "Cs3RbAu4", "space_group": "Pmmm", "property": "refractive index and optical absorption", "method": {"name": "r²SCAN by independent particles, moved to HSE06's gap, without excitons, local fields, phonons or spin–orbit coupling", "program": "dft", "known_error": "In our tests on 54 crystals with direct gaps over 1.2 eV, it missed the refractive index measured below the gap by 3% on average, while Abbe numbers were about a quarter too high, and absorption near the edge was often only half the measured."}, "notes": ["If p, d or f levels of Au form a band edge, spin–orbit coupling mixes them, which can brighten a weak or forbidden transition, though not one that parity forbids.", "Coordinates of k are in the reciprocal axes of the conventional cell.", "The remaining notes are on the crystal's structure and ground state.", "In an intermetallic compound, boride, carbide or silicide of a transition metal, the gap in r²SCAN can be too wide as well as too narrow."], "caution": "Some of these results are doubtful; see the notes after them.", "values": {"refractive_index_at_long_wavelengths": 2.48, "electronic_permittivity": 6.17, "refractive_index_at_589_nm": 3.05, "refractive_index_at_589_nm_by_polarisation": {"along a": 3.06, "along b": 3.03, "along c": 3.04}, "birefringence_at_long_wavelengths": 0.006, "birefringence_at_589_nm": 0.034, "abbe_number": null, "onset_of_direct_absorption_at_1_per_μm_eV": 1.72, "onset_above_band_gap_eV": 0.89, "onset_of_direct_absorption_at_10_per_μm_eV": 2.21, "direct_absorption_at_589_nm_per_μm": 7.9, "efficiency_of_an_ideal_solar_cell_0.5_μm_thick_by_direct_absorption_percent": 10.5}, "structure": {"cell": {"a": 4.231, "b": 5.992, "c": 11.965}, "sites": [["Cs", "1a", 0, 0, 0], ["Cs", "2r", 0, 0.5, 0.2518], ["Rb", "1c", 0, 0, 0.5], ["Au", "1f", 0.5, 0.5, 0], ["Au", "1h", 0.5, 0.5, 0.5], ["Au", "2s", 0.5, 0, 0.2583]], "relaxed_in": "r²SCAN", "starting_structure": "a calculated one from the Alexandria database"}, "ground_state": {"method": "r²SCAN", "program": "dft", "energy_above_hull_meV_per_atom": 14, "magnetic_order": "none"}, "notes_on_the_results": {"notes": ["Every transition is moved down by 0.16 eV, which makes the least direct gap 0.97 eV, as in HSE06. The band gap in HSE06 is 0.83 eV, and without phonons nothing is absorbed between the two.", "The transition across r²SCAN's least direct gap, at the zone-boundary point k = (0.5, 0, 0), is forbidden or nearly so: its Kane energy 2|p|²/m is under 0.01 eV. The first transition at that point whose mean Kane energy is 1 eV or more lies 0.73 eV higher.", "Direct absorption that is under 1 per μm, but can still matter in a thick piece, begins at the least direct gap of 0.97 eV.", "The polarisations' onsets lie close together: their spread, from where one reaches 1 per μm to where all do, is 0.02 eV.", "Up to 8 eV, the mean ε₂, smoothed by 0.1 eV, has a peak of 8.5 at 3.6 eV.", "Light of 589 nm lies above the direct gap, so the index there is the real part of a complex one, which we haven't tested and which can change fast with the wavelength. The mean index rises by 0.0074 from 656 to 486 nm, for an Abbe number of 274.8, which doesn't count, since the crystal absorbs at or near those wavelengths.", "Sunlight (AM1.5G) offers 52.9 mA/cm² above the band gap of 0.83 eV, of which a film 500 nm thick on a mirror, with no reflection at its front, absorbs 21.8 by direct transitions. With only the radiative loss of a perfect absorber with that gap, a film's efficiency would be 10.5%.", "The onsets share the error of HSE06's gap. In our tests on 27 semiconductors to which it gave under 1 eV, HSE06 missed the measured gap by 0.2 eV on average."]}, "run_times": {"this_property": ["HSE06 single point (8 atoms, 64 k-points): 23 s on 16 vCPUs (Intel Xeon).", "r²SCAN single point with independent-particle optics (8 atoms, 60 k-points, 30-point k-mesh for the optics, 108 bands, k·p interpolation between the k-points): 88 s on 4 vCPUs (Intel Xeon).", "r²SCAN single point with independent-particle optics (8 atoms, 60 k-points, 1 k-point for the optics, 15 empty bands): 21 s on 4 vCPUs (Intel Xeon).", "Together these used 13 vCPU-minutes."]}}